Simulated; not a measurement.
{"series": "Be on Ga in GaAs", "what_changes": "the dopant's concentration, and with it the shape of its ordered array", "about": "These values are gathered from the members' own records, and the series may have further members that aren't given here. A pair of members is compared in the methods that have both. The methods disagree on it if two put it in opposite orders, each by more than any stated margin, and it's otherwise too close to tell if one is within that margin. Signs are counted likewise. A percentage is null where the mean size is within the margin. Agreement between methods doesn't show that they're right.", "quantities": [{"quantity": "free electrons for each dopant, with holes negative", "methods_and_checks": ["Plane-wave PAW calculations in VASP 6.6.1 (our patched build) of ordered supercells with the undoped lattice, on r²SCAN's structures (with rVV10 in a layered host), with no spin–orbit coupling. Our own script unfolds their bands onto the host's."], "members": [{"member": "1.56% of the Ga sites (3.4×10²⁰ cm⁻³)", "r²SCAN": -1.0, "TASK": -1.0, "LAK": -1.0}, {"member": "3.12% of the Ga sites (6.9×10²⁰ cm⁻³)", "HSE06": -1.0, "r²SCAN": -1.0, "TASK": -1.0, "LAK": -1.0}, {"member": "3.7% of the Ga sites (8.1×10²⁰ cm⁻³)", "HSE06": -1.0, "r²SCAN": -1.0, "TASK": -1.0, "LAK": -1.0}, {"member": "6.25% of the Ga sites (1.4×10²¹ cm⁻³)", "HSE06": -1.0, "r²SCAN": -1.0, "TASK": -1.0, "LAK": -1.0}], "agreement": {"margin": 0.15, "all methods": {"on_each_member's_sign": {"agree": 4, "disagree": 0}, "on_each_pair's_order": {"agree": 0, "disagree": 0, "too_close_to_tell": 6}}, "TASK against r²SCAN": {"on_each_member's_sign": {"agree": 4, "disagree": 0}, "on_each_pair's_order": {"agree": 0, "disagree": 0, "too_close_to_tell": 6}, "mean_difference": 0.0, "mean_absolute_difference_as_percent_of_the_mean_size": 0.0, "mean_absolute_difference_in_changes_between_members_as_percent_of_their_mean_size": null}, "LAK against r²SCAN": {"on_each_member's_sign": {"agree": 4, "disagree": 0}, "on_each_pair's_order": {"agree": 0, "disagree": 0, "too_close_to_tell": 6}, "mean_difference": 0.0, "mean_absolute_difference_as_percent_of_the_mean_size": 0.0, "mean_absolute_difference_in_changes_between_members_as_percent_of_their_mean_size": null}, "HSE06 against r²SCAN": {"on_each_member's_sign": {"agree": 3, "disagree": 0}, "on_each_pair's_order": {"agree": 0, "disagree": 0, "too_close_to_tell": 3}, "mean_difference": 0.0, "mean_absolute_difference_as_percent_of_the_mean_size": 0.0, "mean_absolute_difference_in_changes_between_members_as_percent_of_their_mean_size": null}}}, {"quantity": "the change in the gap between the host's band edges, at the undoped lattice, in eV", "methods_and_checks": ["Plane-wave PAW calculations in VASP 6.6.1 (our patched build) of ordered supercells with the undoped lattice, on r²SCAN's structures (with rVV10 in a layered host), with no spin–orbit coupling. Our own script unfolds their bands onto the host's. None of these functionals has the carriers' dynamical screening, which narrows a real doped crystal's gap, and only the hybrid has part of their exchange. The gap's narrowing by carriers missed our check: for Si in β-Ga₂O₃ and Zn in GaAs, HSE06 gave only about 12% of that inferred from measurements, and the meta-GGAs about 5%. For 11 isovalent dopants in tetrahedral hosts and In₂O₃, HSE06's change of gap, with the lattice free, always had the measured sign, and a median error of 0.02 eV, or 18% (15 to 34% in the meta-GGAs). It missed our check on the differences between one host's dopants. The array's shape matters. For 147 dopants in two shapes of cell, scaled to one concentration, r²SCAN's change of gap differed by a median of 0.012 eV (28% of it), and for one in ten by over 0.04 eV, or more than its own size. The edges are the host's own, at Γ and at Γ, and each is the mean of any states that the dopant splits, at one k-point of the cell. Its own states, a split-off one or another valley may lie further into the gap."], "members": [{"member": "1.56% of the Ga sites (3.4×10²⁰ cm⁻³)", "r²SCAN": 0.011, "TASK": 0.008, "LAK": 0.002}, {"member": "3.12% of the Ga sites (6.9×10²⁰ cm⁻³)", "HSE06": 0.002, "r²SCAN": 0.03, "TASK": 0.02, "LAK": 0.014}, {"member": "3.7% of the Ga sites (8.1×10²⁰ cm⁻³)", "HSE06": -0.009, "r²SCAN": 0.028, "TASK": 0.023, "LAK": 0.011}, {"member": "6.25% of the Ga sites (1.4×10²¹ cm⁻³)", "HSE06": 0.032, "r²SCAN": 0.077, "TASK": 0.079, "LAK": 0.046}], "agreement": {"margin": 0.01, "all methods": {"on_each_member's_sign": {"agree": 1, "disagree": 0, "too_close_to_tell": 3}, "on_each_pair's_order": {"agree": 4, "disagree": 0, "too_close_to_tell": 2}}, "TASK against r²SCAN": {"on_each_member's_sign": {"agree": 3, "disagree": 0, "too_close_to_tell": 1}, "on_each_pair's_order": {"agree": 5, "disagree": 0, "too_close_to_tell": 1}, "mean_difference": -0.004, "mean_absolute_difference_as_percent_of_the_mean_size": 13.7, "mean_absolute_difference_in_changes_between_members_as_percent_of_their_mean_size": 19.0}, "LAK against r²SCAN": {"on_each_member's_sign": {"agree": 3, "disagree": 0, "too_close_to_tell": 1}, "on_each_pair's_order": {"agree": 4, "disagree": 0, "too_close_to_tell": 2}, "mean_difference": -0.0182, "mean_absolute_difference_as_percent_of_the_mean_size": 50.0, "mean_absolute_difference_in_changes_between_members_as_percent_of_their_mean_size": 33.5}, "HSE06 against r²SCAN": {"on_each_member's_sign": {"agree": 1, "disagree": 0, "too_close_to_tell": 2}, "on_each_pair's_order": {"agree": 2, "disagree": 0, "too_close_to_tell": 1}, "mean_difference": -0.0367, "mean_absolute_difference_as_percent_of_the_mean_size": 81.5, "mean_absolute_difference_in_changes_between_members_as_percent_of_their_mean_size": 34.7}}}, {"quantity": "the change in the gap once the lattice is free, in eV", "methods_and_checks": ["Plane-wave PAW calculations in VASP 6.6.1 (our patched build) of ordered supercells with the undoped lattice, on r²SCAN's structures (with rVV10 in a layered host), with no spin–orbit coupling. Our own script unfolds their bands onto the host's. None of these functionals has the carriers' dynamical screening, which narrows a real doped crystal's gap, and only the hybrid has part of their exchange. The gap's narrowing by carriers missed our check: for Si in β-Ga₂O₃ and Zn in GaAs, HSE06 gave only about 12% of that inferred from measurements, and the meta-GGAs about 5%. For 11 isovalent dopants in tetrahedral hosts and In₂O₃, HSE06's change of gap, with the lattice free, always had the measured sign, and a median error of 0.02 eV, or 18% (15 to 34% in the meta-GGAs). It missed our check on the differences between one host's dopants. The array's shape matters. For 147 dopants in two shapes of cell, scaled to one concentration, r²SCAN's change of gap differed by a median of 0.012 eV (28% of it), and for one in ten by over 0.04 eV, or more than its own size. The edges are the host's own, at Γ and at Γ, and each is the mean of any states that the dopant splits, at one k-point of the cell. Its own states, a split-off one or another valley may lie further into the gap. To that is added the undoped host's change of gap, in r²SCAN, under the strain that would free the doped cell."], "members": [{"member": "1.56% of the Ga sites (3.4×10²⁰ cm⁻³)", "r²SCAN": 0.047, "TASK": 0.044, "LAK": 0.038}, {"member": "3.12% of the Ga sites (6.9×10²⁰ cm⁻³)", "HSE06": 0.073, "r²SCAN": 0.101, "TASK": 0.091, "LAK": 0.084}, {"member": "3.7% of the Ga sites (8.1×10²⁰ cm⁻³)", "HSE06": 0.074, "r²SCAN": 0.111, "TASK": 0.106, "LAK": 0.094}, {"member": "6.25% of the Ga sites (1.4×10²¹ cm⁻³)", "HSE06": 0.171, "r²SCAN": 0.216, "TASK": 0.218, "LAK": 0.185}], "agreement": {"margin": 0.01, "all methods": {"on_each_member's_sign": {"agree": 4, "disagree": 0}, "on_each_pair's_order": {"agree": 5, "disagree": 0, "too_close_to_tell": 1}}, "TASK against r²SCAN": {"on_each_member's_sign": {"agree": 4, "disagree": 0}, "on_each_pair's_order": {"agree": 5, "disagree": 0, "too_close_to_tell": 1}, "mean_difference": -0.004, "mean_absolute_difference_as_percent_of_the_mean_size": 4.2, "mean_absolute_difference_in_changes_between_members_as_percent_of_their_mean_size": 7.4}, "LAK against r²SCAN": {"on_each_member's_sign": {"agree": 4, "disagree": 0}, "on_each_pair's_order": {"agree": 5, "disagree": 0, "too_close_to_tell": 1}, "mean_difference": -0.0185, "mean_absolute_difference_as_percent_of_the_mean_size": 15.6, "mean_absolute_difference_in_changes_between_members_as_percent_of_their_mean_size": 12.8}, "HSE06 against r²SCAN": {"on_each_member's_sign": {"agree": 3, "disagree": 0}, "on_each_pair's_order": {"agree": 2, "disagree": 0, "too_close_to_tell": 1}, "mean_difference": -0.0367, "mean_absolute_difference_as_percent_of_the_mean_size": 25.7, "mean_absolute_difference_in_changes_between_members_as_percent_of_their_mean_size": 14.8}}}, {"quantity": "the Fermi level's depth into the valence band, in eV", "methods_and_checks": ["Plane-wave PAW calculations in VASP 6.6.1 (our patched build) of ordered supercells with the undoped lattice, on r²SCAN's structures (with rVV10 in a layered host), with no spin–orbit coupling. Our own script unfolds their bands onto the host's. The rise of the absorption edge, or of the Fermi level over the valence edge, missed our check: for 10 donors in oxides and GaN, HSE06's was always above the measured one, by a median of 0.24 eV, or 82%, and the meta-GGAs' by 0.23 to 0.29 eV. It had the right order in 39 of the 41 pairs of one lab's samples that differ by over 0.05 eV. Between two shapes of cell, for 120 donors and acceptors in r²SCAN, the dopant's effect on the Fermi level differed by a median of 0.006 eV (2% of its depth), and for one in ten by over 0.04 eV (9%). Its effect on the mass differed by under 4% of the mass for nine in ten."], "members": [{"member": "1.56% of the Ga sites (3.4×10²⁰ cm⁻³)", "r²SCAN": 0.141, "TASK": 0.149, "LAK": 0.14}, {"member": "3.12% of the Ga sites (6.9×10²⁰ cm⁻³)", "HSE06": 0.229, "r²SCAN": 0.221, "TASK": 0.232, "LAK": 0.218}, {"member": "3.7% of the Ga sites (8.1×10²⁰ cm⁻³)", "HSE06": 0.26, "r²SCAN": 0.246, "TASK": 0.257, "LAK": 0.243}, {"member": "6.25% of the Ga sites (1.4×10²¹ cm⁻³)", "HSE06": 0.353, "r²SCAN": 0.339, "TASK": 0.353, "LAK": 0.335}], "agreement": {"margin": 0.03, "all methods": {"on_each_member's_sign": {"agree": 4, "disagree": 0}, "on_each_pair's_order": {"agree": 5, "disagree": 0, "too_close_to_tell": 1}}, "TASK against r²SCAN": {"on_each_member's_sign": {"agree": 4, "disagree": 0}, "on_each_pair's_order": {"agree": 5, "disagree": 0, "too_close_to_tell": 1}, "mean_difference": 0.011, "mean_absolute_difference_as_percent_of_the_mean_size": 4.6, "mean_absolute_difference_in_changes_between_members_as_percent_of_their_mean_size": 2.9}, "LAK against r²SCAN": {"on_each_member's_sign": {"agree": 4, "disagree": 0}, "on_each_pair's_order": {"agree": 5, "disagree": 0, "too_close_to_tell": 1}, "mean_difference": -0.00275, "mean_absolute_difference_as_percent_of_the_mean_size": 1.2, "mean_absolute_difference_in_changes_between_members_as_percent_of_their_mean_size": 1.5}, "HSE06 against r²SCAN": {"on_each_member's_sign": {"agree": 3, "disagree": 0}, "on_each_pair's_order": {"agree": 2, "disagree": 0, "too_close_to_tell": 1}, "mean_difference": 0.012, "mean_absolute_difference_as_percent_of_the_mean_size": 4.5, "mean_absolute_difference_in_changes_between_members_as_percent_of_their_mean_size": 5.1}}}, {"quantity": "the holes' optical mass, in free electron masses", "methods_and_checks": ["Plane-wave PAW calculations in VASP 6.6.1 (our patched build) of ordered supercells with the undoped lattice, on r²SCAN's structures (with rVV10 in a layered host), with no spin–orbit coupling. Our own script unfolds their bands onto the host's. The masses missed our check against measured plasma energies: for 10 pairs of host and dopant, HSE06's median error was 32%, and the meta-GGAs' 19 to 34%. In HSE06, Mo in In₂O₃ got no mass, and counts as a miss. P in Ge was within 1%, Sn in In₂O₃ about 10% too light, C in GaAs 45% too heavy, and Nb in SrTiO₃ 65% too light. Two labs' masses for Al in ZnO themselves differ by a factor of 1.8. Between two shapes of cell, for 120 donors and acceptors in r²SCAN, the dopant's effect on the Fermi level differed by a median of 0.006 eV (2% of its depth), and for one in ten by over 0.04 eV (9%). Its effect on the mass differed by under 4% of the mass for nine in ten."], "members": [{"member": "1.56% of the Ga sites (3.4×10²⁰ cm⁻³)", "r²SCAN": 0.391, "TASK": 0.381, "LAK": 0.406}, {"member": "3.12% of the Ga sites (6.9×10²⁰ cm⁻³)", "HSE06": 0.399, "r²SCAN": 0.408, "TASK": 0.399, "LAK": 0.425}, {"member": "3.7% of the Ga sites (8.1×10²⁰ cm⁻³)", "HSE06": 0.402, "r²SCAN": 0.413, "TASK": 0.405, "LAK": 0.431}, {"member": "6.25% of the Ga sites (1.4×10²¹ cm⁻³)", "HSE06": 0.428, "r²SCAN": 0.439, "TASK": 0.43, "LAK": 0.455}], "agreement": {"margin": 0.03, "all methods": {"on_each_member's_sign": {"agree": 4, "disagree": 0}, "on_each_pair's_order": {"agree": 1, "disagree": 0, "too_close_to_tell": 5}}, "TASK against r²SCAN": {"on_each_member's_sign": {"agree": 4, "disagree": 0}, "on_each_pair's_order": {"agree": 2, "disagree": 0, "too_close_to_tell": 4}, "mean_difference": -0.009, "mean_absolute_difference_as_percent_of_the_mean_size": 2.2, "mean_absolute_difference_in_changes_between_members_as_percent_of_their_mean_size": null}, "LAK against r²SCAN": {"on_each_member's_sign": {"agree": 4, "disagree": 0}, "on_each_pair's_order": {"agree": 1, "disagree": 0, "too_close_to_tell": 5}, "mean_difference": 0.0165, "mean_absolute_difference_as_percent_of_the_mean_size": 4.0, "mean_absolute_difference_in_changes_between_members_as_percent_of_their_mean_size": null}, "HSE06 against r²SCAN": {"on_each_member's_sign": {"agree": 3, "disagree": 0}, "on_each_pair's_order": {"agree": 0, "disagree": 0, "too_close_to_tell": 3}, "mean_difference": -0.0103, "mean_absolute_difference_as_percent_of_the_mean_size": 2.5, "mean_absolute_difference_in_changes_between_members_as_percent_of_their_mean_size": null}}}, {"quantity": "the holes' optical mass over that of the undoped host's rigid bands with as many, less one, in %", "methods_and_checks": ["Plane-wave PAW calculations in VASP 6.6.1 (our patched build) of ordered supercells with the undoped lattice, on r²SCAN's structures (with rVV10 in a layered host), with no spin–orbit coupling. Our own script unfolds their bands onto the host's. Between two shapes of cell, for 120 donors and acceptors in r²SCAN, the dopant's effect on the Fermi level differed by a median of 0.006 eV (2% of its depth), and for one in ten by over 0.04 eV (9%). Its effect on the mass differed by under 4% of the mass for nine in ten."], "members": [{"member": "1.56% of the Ga sites (3.4×10²⁰ cm⁻³)", "r²SCAN": 1.0, "TASK": 1.0, "LAK": 1.0}, {"member": "3.12% of the Ga sites (6.9×10²⁰ cm⁻³)", "HSE06": 1.0, "r²SCAN": 1.0, "TASK": 1.0, "LAK": 1.0}, {"member": "3.7% of the Ga sites (8.1×10²⁰ cm⁻³)", "HSE06": 0.0, "r²SCAN": 1.0, "TASK": 2.0, "LAK": 1.0}, {"member": "6.25% of the Ga sites (1.4×10²¹ cm⁻³)", "HSE06": 1.0, "r²SCAN": 2.0, "TASK": 2.0, "LAK": 2.0}], "agreement": {"margin": 8.0, "all methods": {"on_each_member's_sign": {"agree": 0, "disagree": 0, "too_close_to_tell": 4}, "on_each_pair's_order": {"agree": 0, "disagree": 0, "too_close_to_tell": 6}}, "TASK against r²SCAN": {"on_each_member's_sign": {"agree": 0, "disagree": 0, "too_close_to_tell": 4}, "on_each_pair's_order": {"agree": 0, "disagree": 0, "too_close_to_tell": 6}, "mean_difference": 0.25, "mean_absolute_difference_as_percent_of_the_mean_size": null, "mean_absolute_difference_in_changes_between_members_as_percent_of_their_mean_size": null}, "LAK against r²SCAN": {"on_each_member's_sign": {"agree": 0, "disagree": 0, "too_close_to_tell": 4}, "on_each_pair's_order": {"agree": 0, "disagree": 0, "too_close_to_tell": 6}, "mean_difference": 0.0, "mean_absolute_difference_as_percent_of_the_mean_size": null, "mean_absolute_difference_in_changes_between_members_as_percent_of_their_mean_size": null}, "HSE06 against r²SCAN": {"on_each_member's_sign": {"agree": 0, "disagree": 0, "too_close_to_tell": 3}, "on_each_pair's_order": {"agree": 0, "disagree": 0, "too_close_to_tell": 3}, "mean_difference": -0.667, "mean_absolute_difference_as_percent_of_the_mean_size": null, "mean_absolute_difference_in_changes_between_members_as_percent_of_their_mean_size": null}}}, {"quantity": "the rise of the vertical absorption edge with holes, at the undoped lattice, in eV", "methods_and_checks": ["Plane-wave PAW calculations in VASP 6.6.1 (our patched build) of ordered supercells with the undoped lattice, on r²SCAN's structures (with rVV10 in a layered host), with no spin–orbit coupling. Our own script unfolds their bands onto the host's. None of these functionals has the carriers' dynamical screening, which narrows a real doped crystal's gap, and only the hybrid has part of their exchange. The rise of the absorption edge, or of the Fermi level over the valence edge, missed our check: for 10 donors in oxides and GaN, HSE06's was always above the measured one, by a median of 0.24 eV, or 82%, and the meta-GGAs' by 0.23 to 0.29 eV. It had the right order in 39 of the 41 pairs of one lab's samples that differ by over 0.05 eV."], "members": [{"member": "1.56% of the Ga sites (3.4×10²⁰ cm⁻³)", "r²SCAN": 0.272, "TASK": 0.269, "LAK": 0.253}, {"member": "3.12% of the Ga sites (6.9×10²⁰ cm⁻³)", "HSE06": 0.413, "r²SCAN": 0.435, "TASK": 0.426, "LAK": 0.403}, {"member": "3.7% of the Ga sites (8.1×10²⁰ cm⁻³)", "HSE06": 0.454, "r²SCAN": 0.478, "TASK": 0.473, "LAK": 0.443}, {"member": "6.25% of the Ga sites (1.4×10²¹ cm⁻³)", "HSE06": 0.661, "r²SCAN": 0.695, "TASK": 0.694, "LAK": 0.639}], "agreement": {"margin": 0.03, "all methods": {"on_each_member's_sign": {"agree": 4, "disagree": 0}, "on_each_pair's_order": {"agree": 6, "disagree": 0}}, "TASK against r²SCAN": {"on_each_member's_sign": {"agree": 4, "disagree": 0}, "on_each_pair's_order": {"agree": 6, "disagree": 0}, "mean_difference": -0.0045, "mean_absolute_difference_as_percent_of_the_mean_size": 1.0, "mean_absolute_difference_in_changes_between_members_as_percent_of_their_mean_size": 2.0}, "LAK against r²SCAN": {"on_each_member's_sign": {"agree": 4, "disagree": 0}, "on_each_pair's_order": {"agree": 6, "disagree": 0}, "mean_difference": -0.0355, "mean_absolute_difference_as_percent_of_the_mean_size": 7.6, "mean_absolute_difference_in_changes_between_members_as_percent_of_their_mean_size": 8.7}, "HSE06 against r²SCAN": {"on_each_member's_sign": {"agree": 3, "disagree": 0}, "on_each_pair's_order": {"agree": 3, "disagree": 0}, "mean_difference": -0.0267, "mean_absolute_difference_as_percent_of_the_mean_size": 5.0, "mean_absolute_difference_in_changes_between_members_as_percent_of_their_mean_size": 4.6}}}, {"quantity": "the lattice's mean linear strain over the dopants' density, in Å³", "methods_and_checks": ["r²SCAN in VASP 6.6.1 (our patched build): the stress of an ordered supercell, relaxed at the undoped lattice, over the host's stiffness. Against measured lattices, for 17 dopants in Si, Ge, diamond, GaAs, GaSb and two oxides, the median error in the strain over the dopants' density was 0.25 Å³, or 9%, with every sign right, which passed our check. In those oxides, Nb's in SrTiO₃ was 1% too large, and Sn's in In₂O₃ 37% too small. It has no layered host."], "members": [{"member": "1.56% of the Ga sites (3.4×10²⁰ cm⁻³)", "r²SCAN": -4.38}, {"member": "3.12% of the Ga sites (6.9×10²⁰ cm⁻³)", "r²SCAN": -4.27}, {"member": "3.7% of the Ga sites (8.1×10²⁰ cm⁻³)", "r²SCAN": -4.26}, {"member": "6.25% of the Ga sites (1.4×10²¹ cm⁻³)", "r²SCAN": -4.23}]}]}